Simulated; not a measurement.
{"series": "Si(CH3)2(OH)* → Si(CH3)(OH)* + CH3*, on the clean faces of conductors", "what_changes": "the face", "about": "These values are gathered from the members' own records, and the series may have further members that aren't given here. A pair of members is compared in the methods that have both. The methods disagree on it if two put it in opposite orders, each by more than any stated margin, and it's otherwise too close to tell if one is within that margin. Signs are counted likewise. A percentage is null where the mean size is within the margin. Agreement between methods doesn't show that they're right.", "quantities": [{"quantity": "the reaction's energy, in eV", "methods_and_checks": ["Plane-wave PAW DFT. rev-vdW-DF2 made the structures and vibrations, from starts that learned potentials proposed, and r²SCAN+rVV10, optB88-vdW and RPBE are single points on those structures. optB88-vdW is close kin to rev-vdW-DF2, so their agreement shows little, and RPBE has no dispersion, so it binds large fragments too weakly. A star marks what is adsorbed. Each fragment is alone in its cell on a clean face, where a film that grows is crowded and rough. Energies are electronic, with no zero-point energy unless they say so. Against 9 binding energies of H, O and small molecules on Ru, Rh and Ir, derived from measurements, the mean absolute error was 0.33 eV (29% of the mean size) in rev-vdW-DF2, 0.49 (43%) in r²SCAN+rVV10, 0.33 (29%) in optB88-vdW and 0.29 (25%) in RPBE. In rev-vdW-DF2, all of them were too strong. RPBE's error is mostly that of NH₃ and two alkanes, which it binds too weakly or not at all. In rev-vdW-DF2, 7 differences between them of over 0.2 eV (0.61 on average) were 25% off, and 100% had the right sign. So rev-vdW-DF2 missed our pass mark (0.2 eV and 25%, with differences under 50% off and 85% right in sign). Trends between faces are barely tested. No measured case had a halogen, a precursor or a large ligand, or was on Mo or a compound."], "members": [{"member": "Mo(110)", "rev-vdW-DF2": -0.37, "r²SCAN+rVV10": -0.41, "optB88-vdW": -0.28, "RPBE": -0.17}, {"member": "Ru(0001)", "rev-vdW-DF2": -0.41, "r²SCAN+rVV10": -0.43, "optB88-vdW": -0.29, "RPBE": -0.28}, {"member": "W(110)", "rev-vdW-DF2": -0.41, "r²SCAN+rVV10": -0.51, "optB88-vdW": -0.29, "RPBE": -0.33}], "agreement": {"margin": 0.05, "all methods but RPBE": {"on_each_member's_sign": {"agree": 3, "disagree": 0}, "on_each_pair's_order": {"agree": 0, "disagree": 0, "too_close_to_tell": 3}}, "all methods": {"on_each_member's_sign": {"agree": 3, "disagree": 0}, "on_each_pair's_order": {"agree": 0, "disagree": 0, "too_close_to_tell": 3}}, "r²SCAN+rVV10 against rev-vdW-DF2": {"on_each_member's_sign": {"agree": 3, "disagree": 0}, "on_each_pair's_order": {"agree": 0, "disagree": 0, "too_close_to_tell": 3}, "mean_difference": -0.0533, "mean_absolute_difference_as_percent_of_the_mean_size": 13.4, "mean_absolute_difference_in_changes_between_members_as_percent_of_their_mean_size": null}, "optB88-vdW against rev-vdW-DF2": {"on_each_member's_sign": {"agree": 3, "disagree": 0}, "on_each_pair's_order": {"agree": 0, "disagree": 0, "too_close_to_tell": 3}, "mean_difference": 0.11, "mean_absolute_difference_as_percent_of_the_mean_size": 27.7, "mean_absolute_difference_in_changes_between_members_as_percent_of_their_mean_size": null}, "RPBE against rev-vdW-DF2": {"on_each_member's_sign": {"agree": 3, "disagree": 0}, "on_each_pair's_order": {"agree": 0, "disagree": 0, "too_close_to_tell": 3}, "mean_difference": 0.137, "mean_absolute_difference_as_percent_of_the_mean_size": 34.5, "mean_absolute_difference_in_changes_between_members_as_percent_of_their_mean_size": null}}}, {"quantity": "the barrier, as the rise from the reactants to the highest of them, the top and the products, in eV", "methods_and_checks": ["Plane-wave PAW DFT. rev-vdW-DF2 made the structures and vibrations, from starts that learned potentials proposed, and r²SCAN+rVV10, optB88-vdW and RPBE are single points on those structures. optB88-vdW is close kin to rev-vdW-DF2, so their agreement shows little, and RPBE has no dispersion, so it binds large fragments too weakly. A star marks what is adsorbed. Each fragment is alone in its cell on a clean face, where a film that grows is crowded and rough. Energies are electronic, with no zero-point energy unless they say so. Against 15 barriers of small molecules on Ru, Rh, Ir and NiAl, derived from measurements (three are those of functionals that match molecular beams, one of them RPBE), the mean absolute error was 0.41 eV (46% of the mean size) in rev-vdW-DF2, 0.50 (55%) in r²SCAN+rVV10, 0.35 (39%) in optB88-vdW and 0.16 (18%) in RPBE. On average rev-vdW-DF2 put the 7 from the gas 0.56 eV (77%) too low, the 5 splittings on the surface 0.29 eV (31%) too low and the 3 recombinations 0.28 eV (22%) too high. In rev-vdW-DF2, 29 differences between them of over 0.2 eV (0.87 on average) were 58% off, and 86% had the right sign. So rev-vdW-DF2 missed our pass mark (0.2 eV and 25%, with differences under 50% off and 85% right in sign). RPBE met it. Trends between faces are barely tested. No measured case had a halogen, a precursor or a large ligand, or was on Mo or a silicide."], "members": [{"member": "Mo(110)", "rev-vdW-DF2": 0.52, "r²SCAN+rVV10": 0.52, "optB88-vdW": 0.57, "RPBE": 0.7}, {"member": "Ru(0001)", "rev-vdW-DF2": 0.25, "r²SCAN+rVV10": 0.25, "optB88-vdW": 0.3, "RPBE": 0.33}, {"member": "W(110)", "rev-vdW-DF2": 0.56, "r²SCAN+rVV10": 0.58, "optB88-vdW": 0.6, "RPBE": 0.62}], "agreement": {"margin": 0.05, "all methods but RPBE": {"on_each_member's_sign": {"agree": 3, "disagree": 0}, "on_each_pair's_order": {"agree": 2, "disagree": 0, "too_close_to_tell": 1}}, "all methods": {"on_each_member's_sign": {"agree": 3, "disagree": 0}, "on_each_pair's_order": {"agree": 2, "disagree": 1}}, "r²SCAN+rVV10 against rev-vdW-DF2": {"on_each_member's_sign": {"agree": 3, "disagree": 0}, "on_each_pair's_order": {"agree": 2, "disagree": 0, "too_close_to_tell": 1}, "mean_difference": 0.00667, "mean_absolute_difference_as_percent_of_the_mean_size": 1.5, "mean_absolute_difference_in_changes_between_members_as_percent_of_their_mean_size": 6.5}, "optB88-vdW against rev-vdW-DF2": {"on_each_member's_sign": {"agree": 3, "disagree": 0}, "on_each_pair's_order": {"agree": 2, "disagree": 0, "too_close_to_tell": 1}, "mean_difference": 0.0467, "mean_absolute_difference_as_percent_of_the_mean_size": 10.5, "mean_absolute_difference_in_changes_between_members_as_percent_of_their_mean_size": 3.2}, "RPBE against rev-vdW-DF2": {"on_each_member's_sign": {"agree": 3, "disagree": 0}, "on_each_pair's_order": {"agree": 2, "disagree": 0, "too_close_to_tell": 1}, "mean_difference": 0.107, "mean_absolute_difference_as_percent_of_the_mean_size": 24.1, "mean_absolute_difference_in_changes_between_members_as_percent_of_their_mean_size": 38.7}}}]}